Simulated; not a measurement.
{"formula": "V2Ru3Rh3", "space_group": "Pmmm", "property": "plasma frequency and Fermi velocity", "method": {"name": "r²SCAN", "program": "The DFT code and BoltzTraP2 26.3.1", "known_error": "In our tests on 28 metals, its plasma frequencies missed the measured ones by 13% in the median and were mostly too high, most of all in the magnets Fe and FeSn, at 1.7 and 2.6 times the measured."}, "notes": ["BoltzTraP2 interpolated the bands from 2047 irreducible k-points. The sums over the Fermi surface are at 300 K, without spin–orbit coupling. The plasma frequency is Drude's, unscreened. All electrons are taken to have one mean free path λ, which isn't calculated. Correlations that make electrons heavier are left out.", "These are the figures of the magnetic order that is given, and can change much with that order."], "caution": "The crystal's structure or ground state is in some doubt; see the notes after the results.", "values": {"plasma_frequency_eV": 5.89, "rms_fermi_velocity_1e5_m_per_s": 4.37, "resistivity_times_mean_free_path_1e-16_ohm_m2": 6.88, "lowest_plasma_frequency_eV": 5.08, "highest_plasma_frequency_eV": 6.37, "resistivity_times_mean_free_path_along_best_axis_1e-16_ohm_m2": 6.05, "resistivity_times_mean_free_path_along_worst_axis_1e-16_ohm_m2": 9.01, "spin_polarisation_of_current_percent": -5}, "structure": {"cell": {"a": 3.773, "b": 3.777, "c": 7.543}, "sites": [["V", "2q", 0, 0, 0.2478], ["Ru", "1b", 0.5, 0, 0], ["Ru", "1d", 0.5, 0, 0.5], ["Ru", "1e", 0, 0.5, 0], ["Rh", "1g", 0, 0.5, 0.5], ["Rh", "2t", 0.5, 0.5, 0.2508]], "relaxed_in": "r²SCAN", "starting_structure": "a calculated one from the Alexandria database"}, "ground_state": {"method": "r²SCAN", "program": "dft", "energy_above_hull_meV_per_atom": 47, "magnetic_order": "ferromagnetic", "kind_of_order_is_decided_in_this_method": false}, "notes_on_the_results": {"notes": ["The plasma frequency is 6.37 eV along b, 6.14 along a and 5.08 along c, with a root mean square of 5.89.", "The resistivity times λ is 6.05 × 10⁻¹⁶ Ω m² along b, 6.26 along a and 9.01 along c, with a harmonic mean of 6.88.", "The mean plasma frequency is 4.06 eV for the majority spin and 4.26 eV for the minority spin, which add in squares. In these sums the two spins have 0.46 and 0.47 states per eV and atom, with root-mean-square velocities of 4.30 and 4.44 × 10⁵ m/s. With one relaxation time, the current's spin polarisation is 5%, in favour of the minority spin.", "The remaining notes are on the crystal's structure and ground state.", "The magnetic order is undecided, since the lowest states are too close to rank with confidence. DFT often gives a metal weak moments that the real one lacks, so this one's may not be real."]}, "run_times": {"this_property": ["r²SCAN single point with band energies, 11 runs (8 atoms, 800 k-points, spin-polarised): from 21 s (bands at 512 k-points) to 38 s (bands at 320 k-points) on 16 vCPUs (AMD EPYC), summing to 5.0 min.", "BoltzTraP2, band interpolation and Boltzmann transport, 4 runs (8 atoms): from 12 s (22 bands, 125 irreducible k-points) to 47 s (23 bands, 2,047 irreducible k-points) on 4 vCPUs (AMD EPYC), summing to 94 s.", "Together these used 86 vCPU-minutes."]}}